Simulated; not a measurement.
{"formula": "SrCdBi2", "space_group": "I4/mmm", "property": "Seebeck coefficient against doping and temperature", "of": {"carriers": "holes"}, "method": {"name": "Boltzmann equation at a constant relaxation time, on HSE06's bands with spin–orbit coupling, as our own script fitted them to its levels and r²SCAN's", "program": "The DFT code and BoltzTraP2 26.3.1", "known_error": "In our tests on five undoped semimetals at 300 K, it had the wrong sign in two, and missed the measured coefficients by 8 to 79 μV/K, while it gave another, Fe₂VAl, a false gap of about 1 eV. In later tests with the DFT code on ScAs and WSi₂, whose bands overlap by over 1 eV, it had the right signs, and missed their small coefficients by up to 7 μV/K. Our only test on a doped crystal whose bands overlap by over 0.1 eV in r²SCAN was Cu₃SbSe₄, which is really a semiconductor, and there it missed measured coefficients by up to 370 μV/K."}, "notes": ["BoltzTraP2 interpolated the bands from 566 k-points that symmetry leaves distinct, and misses further points near the edges by about 6 meV.", "Each mass is that of one parabolic band with as many holes and the same conductivity or Seebeck coefficient. Those are of the holes alone, and count the undoped crystal's own among them.", "The values without an axis are for grains of all orientations side by side.", "While one sign of carrier conducts, the coefficient depends on how the relaxation time changes with energy, and not on its length. The second set of values has scattering in proportion to the density of states, which in doped crystals missed measurements by more, nearly always falling short, and sometimes had the wrong sign. Among undoped semimetals it had the measured sign in CoSi, NbP, NbAs, TaAs and ScAs, but on r²SCAN's bands not in Fe₂VAl.", "Doping only moves the Fermi level in the static crystal's bands, which is crude at 10²¹ per cm³. Phonon drag and polarons are left out, and whether the crystal can be so doped or so heated isn't calculated."], "caution": "Some of these results are doubtful; see the notes after them.", "values": {"net_doping_per_cm3": [1e+18, 1e+19, 1e+20, 1e+21], "seebeck_coefficient_microvolt_per_K": {"300 K": [-107, -106, -79, 42], "600 K": [-91, -90, -76, 53], "900 K": [-80, -79, -72, 29]}, "seebeck_coefficient_with_scattering_by_density_of_states_microvolt_per_K": {"300 K": [-114, -113, -93, 20], "600 K": [-108, -108, -101, 25], "900 K": [-108, -108, -104, -7]}, "seebeck_coefficient_by_axis_microvolt_per_K": {"a": {"300 K": [-118, -117, -96, 46], "600 K": [-99, -98, -86, 57], "900 K": [-85, -85, -78, 29]}, "c": {"300 K": [102, 102, 98, -3], "600 K": [92, 92, 91, 13], "900 K": [74, 74, 74, 25]}}, "conductivity_over_relaxation_time_1e18_per_ohm_m_s": {"300 K": [45, 44, 35, 88], "600 K": [77, 76, 69, 84], "900 K": [100, 100, 98, 91]}, "conductivity_over_relaxation_time_by_axis_1e18_per_ohm_m_s": {"a": {"300 K": [65, 63, 48, 120], "600 K": [110, 110, 98, 120], "900 K": [150, 150, 140, 130]}, "c": {"300 K": [7.0, 7.2, 9.3, 24], "600 K": [9.6, 9.7, 11, 21], "900 K": [11, 11, 12, 18]}}, "undoped_seebeck_coefficient_microvolt_per_K": {"300 K": -107, "600 K": -91, "900 K": -80}, "undoped_seebeck_coefficient_with_scattering_by_density_of_states_microvolt_per_K": {"300 K": -114, "600 K": -108, "900 K": -108}, "undoped_seebeck_coefficient_by_axis_microvolt_per_K": {"a": {"300 K": -118, "600 K": -99, "900 K": -85}, "c": {"300 K": 102, "600 K": 92, "900 K": 74}}, "undoped_conductivity_over_relaxation_time_1e18_per_ohm_m_s": {"300 K": 46, "600 K": 77, "900 K": 100}, "undoped_conductivity_over_relaxation_time_by_axis_1e18_per_ohm_m_s": {"a": {"300 K": 65, "600 K": 110, "900 K": 150}, "c": {"300 K": 6.9, "600 K": 9.6, "900 K": 11}}, "undoped_carriers_of_each_sign_per_cm3": {"300 K": 1e+20, "600 K": 2e+20, "900 K": 3e+20}, "fermi_level_below_the_valence_band_top_eV": {"300 K": [0.03, 0.03, 0.05, 0.2], "600 K": [0.03, 0.03, 0.05, 0.19], "900 K": [0.02, 0.03, 0.04, 0.18]}, "conductivity_mass_in_electron_masses": {"300 K": [0.37, 0.37, 0.36, 0.32], "600 K": [0.35, 0.35, 0.34, 0.36], "900 K": [0.37, 0.37, 0.37, 0.4]}, "seebeck_mass_in_electron_masses": {"300 K": [2.1, 2.1, 2.1, 1.4], "600 K": [1.8, 1.8, 1.8, 1.4], "900 K": [1.6, 1.6, 1.5, 1.3]}, "highest_power_factor_over_relaxation_time_1e10_W_per_m_K2_s": {"300 K": 26, "600 K": 24, "900 K": 7.6}, "doping_at_that_power_factor_per_cm3": {"300 K": 6e+20, "600 K": 1e+21, "900 K": 1e+21}, "seebeck_coefficient_at_that_power_factor_microvolt_per_K": {"300 K": 67, "600 K": 53, "900 K": 29}, "overlap_of_these_bands_eV": 0.05}, "structure": {"cell": {"a": 4.614, "c": 23.257}, "sites": [["Sr", "4e", 0, 0, 0.1143], ["Cd", "4d", 0, 0.5, 0.25], ["Bi", "4c", 0, 0.5, 0], ["Bi", "4e", 0, 0, 0.3347]], "relaxed_in": "r²SCAN+rVV10", "starting_structure": "a calculated one from the Materials Project"}, "ground_state": {"method": "r²SCAN+rVV10", "program": "dft", "energy_above_hull_meV_per_atom": 0, "magnetic_order": "none"}, "notes_on_the_results": {"notes": ["The bands are r²SCAN's, corrected by a fit to HSE06's own levels at 48 k-points. Near the edges the fit misses a point that is left out of it by about 17 meV, on average.", "The bands have an overlap of 0.05 eV, against an overlap of 0.12 eV in r²SCAN with spin–orbit coupling. A narrow gap or an overlap can change much with the method, and these results with it.", "Within 0.3 eV of their top, the valence bands have maxima at a point near k = (0.08, 0.08, 1) (4 valleys), at a point near k = (0.19, 0.18, 0.99) (4 valleys, 0.02 eV lower), at a point near k = (0, 0, 0.67) (2 valleys, 0.08 eV lower) and at a point near k = (0.25, 0.14, 0.13) (16 valleys, 0.11 eV lower). Here k is in the reciprocal axes of the conventional cell. Valleys with a barrier of under 15 meV between them count as one.", "If the real crystal has a gap, even HSE06 may leave it too narrow or closed, since the structure was relaxed without one, which can move the bonds that set it.", "The undoped crystal's own electrons and holes change the coefficient by 10 μV/K or more up to 10²⁰ per cm³ at 300 K, up to 10²¹ at 600 K and up to 10²¹ at 900 K, and the second set's often at heavier doping and lower temperature too. Those values, of which some even have their sign reversed, hang on the overlap, and on giving electrons and holes the same relaxation time.", "The undoped values hang on the overlap, and the coefficient above all on the assumption that electrons and holes have the same relaxation time.", "The highest power factor is sought among the dopings of 10¹⁷ to 10²¹ per cm³ that give the coefficient the carriers' own sign, and leave the Fermi level within 0.5 eV of the overlap. At 600 and 900 K it is still rising at one of those limits. At 300, 600 and 900 K its coefficient is under 100 μV/K in size, so the carriers' own conduction of heat would leave a poor thermoelectric."]}, "run_times": {"this_property": ["r²SCAN single point, 2 runs (8 atoms): 6 s (49 k-points) and 14 s (512 k-points) on 4 vCPUs (AMD EPYC).", "r²SCAN single point with band energies, 3 runs (8 atoms, 243 k-points): from 15 s (bands at 67 k-points) to 20 s (bands at 60 k-points) on 4 vCPUs (AMD EPYC), summing to 52 s.", "r²SCAN single point with band energies (8 atoms, 243 k-points, bands at 294 k-points): 9 s on 16 vCPUs (AMD EPYC).", "r²SCAN+SOC single point with band energies, 10 runs (8 atoms, 243 k-points): from 14 s (bands at 22 k-points) to 54 s (bands at 92 k-points) on 16 vCPUs (AMD EPYC), summing to 4.7 min.", "Gaussian-process model of a hybrid's correction to the bands, 4 runs: 1 to 2 s each on 4 vCPUs (AMD EPYC), summing to 7 s.", "HSE06+SOC single point with band energies, 3 runs (8 atoms, 25 k-points, light settings): from 86 s (bands at 18 k-points) to 1.9 min (bands at 12 k-points) on 16 vCPUs (AMD EPYC), summing to 4.8 min.", "BoltzTraP2, band interpolation and Boltzmann transport (8 atoms, 6 bands, 566 irreducible k-points): 11 s on 4 vCPUs (AMD EPYC).", "BoltzTraP2, band interpolation and search for valleys (8 atoms, 6 bands, 566 irreducible k-points): 10 s on 4 vCPUs (AMD EPYC).", "Together these used 2.7 vCPU-hours."]}}